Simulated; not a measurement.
{"formula": "CsErZnSe3", "space_group": "Cmcm", "property": "relaxed structure and ground state", "method": {"name": "r²SCANh", "program": "our DFT code", "in_general": "The crystal is relaxed with density functional theory in our DFT code, a plane-wave PAW code, using r²SCANh, a hybrid of r²SCAN with a tenth of exact exchange, with spin. DFT starts from a learned potential's guess (PET-MAD or PET-OMat) where that lies near the starting structure, and from the starting structure too where the guess goes far. A few collinear magnetic orders are tried wherever a moment survives, and the relaxation keeps the starting symmetry unless such an order lowers it. All this is at 0 K, for perfectly ordered crystals, without zero-point energy, spin–orbit coupling, a Hubbard U or long-range dispersion forces. Here r²SCAN relaxes each crystal first and searches its magnetic orders. r²SCANh then relaxes it again on a coarser k-mesh, and its energy is corrected to the usual mesh by the change that r²SCAN shows between the two. That leaves an error of about 2 meV per atom in an insulator, and up to 20 in a metal. Where both functionals give a crystal no moments and a gap of over 0.15 eV, and r²SCAN shows that the coarser mesh displaces its structure, that is corrected in the same way.", "caveats": ["Holding 4f in the core can leave false steps in formation energy against La and Lu, which keep it in the valence. We haven't measured them in r²SCANh. A frozen 4f shell overstates the lanthanides' contraction. In our r²SCAN tests against measured cells, insulators' volumes were typically 2% too large with Pr or Nd and 1 to 2% too small with Dy to Tm, against 0.5% too large with Y, La or Lu.", "Our PAW files hold the 4f electrons of Er in the core, as those of a trivalent ion, so its 4f moments and levels are left out unless a method treats that shell by name."]}, "notes": ["Er is calculated as trivalent, with its 4f electrons held in the core, so their moment and levels are left out. Its PAW file is pslibrary's, regenerated by Quantum ESPRESSO 7.5's atomic code with an added f projector that was set by agreement with VASP.", "Holding 4f in the core can leave false steps in formation energy against La and Lu, which keep it in the valence. We haven't measured them in r²SCANh. A frozen 4f shell overstates the lanthanides' contraction. In our r²SCAN tests against measured cells, insulators' volumes were typically 2% too large with Pr or Nd and 1 to 2% too small with Dy to Tm, against 0.5% too large with Y, La or Lu."], "values": {"volume_Å3_per_atom": 29.99, "density_g_per_cm3": 5.56, "band_gap_eV": 3.22, "least_direct_gap_eV": 3.25, "magnetic_order_without_4f_moments": "none"}, "structure": {"cell": {"a": 4.122, "b": 16.063, "c": 10.87}, "sites": [["Cs", "4c", 0, 0.2578, 0.25], ["Er", "4a", 0, 0, 0], ["Zn", "4c", 0, 0.5389, 0.25], ["Se", "4c", 0, 0.9463, 0.25], ["Se", "8f", 0, 0.3846, 0.5578]], "relaxed_in": "r²SCANh", "starting_structure": "a measured one from the Crystallography Open Database", "before_relaxation": {"space_group": "Cmcm", "cell": {"a": 4.117, "b": 15.816, "c": 10.857}, "sites": [["Cs", "4c", 0, 0.2589, 0.25], ["Er", "4a", 0, 0, 0], ["Zn", "4c", 0, 0.5405, 0.25], ["Se", "4c", 0, 0.9456, 0.25], ["Se", "8f", 0, 0.3819, 0.5566]]}}, "measured": ["Measured at 153 K: a = 4.117 Å, b = 15.816 Å and c = 10.857 Å (Mitchell et al., Inorganic Chemistry, 2002; COD 4317674). The relaxed volume is 1.8% larger. In the measured cell, the relaxed fractional coordinates put every atom within 0.05 Å of its measured place."], "notes_on_the_results": {"notes": ["Relaxed CsErZnSe₃: space group Cmcm, 12 atoms in the primitive cell, 29.99 Å³ per atom, 5.56 g/cm³", "Neighbours: Cs has 8 Se (2 at 3.66, 4 at 3.72 and 2 at 3.92 Å). Er has 6 Se (4 at 2.84 and 2 at 2.85 Å) [ErSe₆ octahedron]. Zn has 4 Se (2 at 2.42 and 2 at 2.54 Å) [ZnSe₄ tetrahedron, angles 107 to 119°]. Se1 has 2 Zn at 2.54 Å (108° apart), 2 Er at 2.85 Å and 2 Cs at 3.66 Å. Se2 has 1 Zn at 2.42 Å, 2 Er at 2.84 Å and 3 Cs (2 at 3.72 and 1 at 3.92 Å). The shortest Er–Zn distance is 3.47 Å.", "Formation energy: −1.714 eV per atom, from bcc Cs (space group Im-3m), hcp Er (space group P6_3/mmc), hcp Zn (space group P6_3/mmc) and trigonal Se (space group P3_121).", "Magnetism: no moments. Er's 4f moment is left out, since its 4f electrons are held in the core.", "r²SCAN had relaxed the crystal to 30.02 Å³ per atom.", "Band gap (r²SCANh): 3.22 eV, indirect, from Γ to the zone-boundary point k = (0, 1, 0). The least direct gap is 3.25 eV, at Γ. On this structure r²SCAN's gap is 2.67 eV, and its least direct gap is 2.68 eV. Here k is in the reciprocal axes of the conventional cell."]}, "run_times": {"this_calculation": ["The learned potential PET-OMat, first guess at the structure, which DFT may not use (12 atoms): 10 s on 4 vCPUs (AMD EPYC).", "Our DFT code, r²SCAN single point, 4 runs (12 atoms): from 7 s (20 k-points) to 40 s (48 k-points, spin-polarised) on 4 vCPUs (Intel Xeon), summing to 86 s.", "Our DFT code, r²SCAN relaxation (12 atoms, 48 k-points, 5 steps): 34 s on 4 vCPUs (Intel Xeon).", "Our DFT code, r²SCANh relaxation (12 atoms, 20 k-points, 4 steps): 4.0 min on 16 vCPUs (AMD EPYC).", "Our DFT code, r²SCAN single point with band energies (12 atoms, 48 k-points, bands at 49 k-points): 10 s on 16 vCPUs (AMD EPYC).", "Our DFT code, r²SCAN single point with band energies (12 atoms, 48 k-points, bands at 8 k-points): 15 s on 4 vCPUs (Intel Xeon).", "Our DFT code, r²SCANh single point with band energies (12 atoms, 48 k-points, bands at 1 k-point): 1.9 min on 16 vCPUs (AMD EPYC).", "Together these used 1.8 vCPU-hours."]}}